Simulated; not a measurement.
{"series": "Core levels after adsorption of the methylaluminium chlorides on amorphous SiO₂ with 4.1 F per nm²", "what_changes": "the number of Cl", "about": "These values are gathered from the members' own records, and the series may have further members that aren't given here. A pair of members is compared in the methods that have both. The methods disagree on it if two put it in opposite orders, each by more than any stated margin, and it's otherwise too close to tell if one is within that margin. Signs are counted likewise. A percentage is null where the mean size is within the margin. Agreement between methods doesn't show that they're right.", "quantities": [{"quantity": "Al 2p3/2 binding energy from the clean face's vacuum level, in eV", "methods_and_checks": ["Plane-wave PAW DFT in VASP 6.6.1, as the difference of total energies with and without a core hole, corrected on a surface for the hole's periodic images. Each functional takes the same structure, which r²SCAN+rVV10 in our DFT code relaxed, mostly from a learned potential's proposal. Each element's binding energies are tied to one measured line, so the functionals' agreement on their size shows little, and it's their changes between members that test them. The runs have a frozen core, and on our test molecules r²SCAN's 2p shifts of Al, Si, P and S were on average 6 to 7% larger than all-electron PySCF's, by up to 0.6 eV, and some metals' were off by as large a share or more. A small shift whose initial- and final-state parts nearly cancel can be off by a larger one. A member with unlike atoms of an element gives the sort that its note names. Unless the quantity names an element, that atom can be of another element from one member to the next, as the one that binds comes first. Outside metals each face has its own zero, its vacuum level, so a change of binding energy between faces includes that of their potentials, and spectra wouldn't show it as it stands. Members can differ in their site and coverage, and their own records have the known errors."], "members": [{"member": "AlMe2Cl", "note": "2p3/2 of Al in AlMe2Cl, bonded to 2 C and Cl, and to F of the surface; its sort is unchecked against measurements", "r²SCAN": 79.6, "HSE06": 79.56, "PBEsol": 79.44}, {"member": "AlCl3", "note": "2p3/2 of Al in AlCl3, bonded to 3 Cl, and to O of the surface; its sort is unchecked against measurements", "r²SCAN": 81.01, "HSE06": 80.99, "PBEsol": 80.73}], "agreement": {"margin": 0.1, "all methods": {"on_each_member's_sign": {"agree": 2, "disagree": 0}, "on_each_pair's_order": {"agree": 1, "disagree": 0}}, "HSE06 against r²SCAN": {"on_each_member's_sign": {"agree": 2, "disagree": 0}, "on_each_pair's_order": {"agree": 1, "disagree": 0}, "mean_difference": -0.03, "mean_absolute_difference_as_percent_of_the_mean_size": 0.0, "mean_absolute_difference_in_changes_between_members_as_percent_of_their_mean_size": 1.4}, "PBEsol against r²SCAN": {"on_each_member's_sign": {"agree": 2, "disagree": 0}, "on_each_pair's_order": {"agree": 1, "disagree": 0}, "mean_difference": -0.22, "mean_absolute_difference_as_percent_of_the_mean_size": 0.3, "mean_absolute_difference_in_changes_between_members_as_percent_of_their_mean_size": 8.5}}}, {"quantity": "shift of the named atom's line from the free molecule's, in eV", "methods_and_checks": ["Plane-wave PAW DFT in VASP 6.6.1, as the difference of total energies with and without a core hole, corrected on a surface for the hole's periodic images. Each functional takes the same structure, which r²SCAN+rVV10 in our DFT code relaxed, mostly from a learned potential's proposal. Each element's binding energies are tied to one measured line, so the functionals' agreement on their size shows little, and it's their changes between members that test them. The runs have a frozen core, and on our test molecules r²SCAN's 2p shifts of Al, Si, P and S were on average 6 to 7% larger than all-electron PySCF's, by up to 0.6 eV, and some metals' were off by as large a share or more. A small shift whose initial- and final-state parts nearly cancel can be off by a larger one. A member with unlike atoms of an element gives the sort that its note names. Unless the quantity names an element, that atom can be of another element from one member to the next, as the one that binds comes first. Outside metals each face has its own zero, its vacuum level, so a change of binding energy between faces includes that of their potentials, and spectra wouldn't show it as it stands. Members can differ in their site and coverage, and their own records have the known errors."], "members": [{"member": "AlMe2Cl", "note": "2p3/2 of Al in AlMe2Cl, bonded to 2 C and Cl, and to F of the surface; counted from free AlMe2Cl's Al bonded to 2 C and Cl; its sort is unchecked against measurements", "r²SCAN": -0.85, "HSE06": -0.87, "PBEsol": -0.93}, {"member": "AlCl3", "note": "2p3/2 of Al in AlCl3, bonded to 3 Cl, and to O of the surface; counted from free AlCl3's Al bonded to 3 Cl; its sort is unchecked against measurements", "r²SCAN": -1.63, "HSE06": -1.65, "PBEsol": -1.68}], "agreement": {"margin": 0.1, "all methods": {"on_each_member's_sign": {"agree": 2, "disagree": 0}, "on_each_pair's_order": {"agree": 1, "disagree": 0}}, "HSE06 against r²SCAN": {"on_each_member's_sign": {"agree": 2, "disagree": 0}, "on_each_pair's_order": {"agree": 1, "disagree": 0}, "mean_difference": -0.02, "mean_absolute_difference_as_percent_of_the_mean_size": 1.6, "mean_absolute_difference_in_changes_between_members_as_percent_of_their_mean_size": 0.0}, "PBEsol against r²SCAN": {"on_each_member's_sign": {"agree": 2, "disagree": 0}, "on_each_pair's_order": {"agree": 1, "disagree": 0}, "mean_difference": -0.065, "mean_absolute_difference_as_percent_of_the_mean_size": 5.2, "mean_absolute_difference_in_changes_between_members_as_percent_of_their_mean_size": 3.8}}}, {"quantity": "Cl 2p3/2 binding energy from the clean face's vacuum level, in eV", "methods_and_checks": ["Plane-wave PAW DFT in VASP 6.6.1, as the difference of total energies with and without a core hole, corrected on a surface for the hole's periodic images. Each functional takes the same structure, which r²SCAN+rVV10 in our DFT code relaxed, mostly from a learned potential's proposal. Each element's binding energies are tied to one measured line, so the functionals' agreement on their size shows little, and it's their changes between members that test them. The runs have a frozen core, and on our test molecules r²SCAN's 2p shifts of Al, Si, P and S were on average 6 to 7% larger than all-electron PySCF's, by up to 0.6 eV, and some metals' were off by as large a share or more. A small shift whose initial- and final-state parts nearly cancel can be off by a larger one. A member with unlike atoms of an element gives the sort that its note names. Unless the quantity names an element, that atom can be of another element from one member to the next, as the one that binds comes first. Outside metals each face has its own zero, its vacuum level, so a change of binding energy between faces includes that of their potentials, and spectra wouldn't show it as it stands. Members can differ in their site and coverage, and their own records have the known errors."], "members": [{"member": "AlMe2Cl", "note": "2p3/2 of Cl in AlMe2Cl, bonded to Al; its sort is unchecked against measurements", "r²SCAN": 204.45, "HSE06": 204.41, "PBEsol": 204.41}, {"member": "AlCl3", "note": "2p3/2 of Cl in AlCl3, bonded to Al; its sort is unchecked against measurements", "r²SCAN": 204.77, "HSE06": 204.76, "PBEsol": 204.75}], "agreement": {"margin": 0.1, "all methods": {"on_each_member's_sign": {"agree": 2, "disagree": 0}, "on_each_pair's_order": {"agree": 1, "disagree": 0}}, "HSE06 against r²SCAN": {"on_each_member's_sign": {"agree": 2, "disagree": 0}, "on_each_pair's_order": {"agree": 1, "disagree": 0}, "mean_difference": -0.025, "mean_absolute_difference_as_percent_of_the_mean_size": 0.0, "mean_absolute_difference_in_changes_between_members_as_percent_of_their_mean_size": 9.4}, "PBEsol against r²SCAN": {"on_each_member's_sign": {"agree": 2, "disagree": 0}, "on_each_pair's_order": {"agree": 1, "disagree": 0}, "mean_difference": -0.03, "mean_absolute_difference_as_percent_of_the_mean_size": 0.0, "mean_absolute_difference_in_changes_between_members_as_percent_of_their_mean_size": 6.2}}}]}